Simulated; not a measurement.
{"formula": "C25H27N3O4", "space_group": "P1", "property": "effective masses", "method": {"name": "r²SCAN+rVV10 without spin–orbit coupling or phonons, as the bare bands' conductivity masses, averaged over each edge's carriers at 300 K", "program": "The DFT code and BoltzTraP2 26.3.1"}, "notes": ["A carrier's mass is the harmonic mean over directions.", "The distance to the next band is the least at one k-point, among the states within 0.1 eV of the edge.", "A density-of-states mass gives the effective density of states at 300 K, and can lie under the conductivity mass where a band isn't parabolic.", "Values are capped at 50 mₑ. A heavier mass is only rough, and the interpolation's noise can make it far too light.", "Coordinates of k are in the reciprocal axes of the conventional cell.", "The remaining notes are on the crystal's structure and ground state.", "In a crystal of molecules, the gap in r²SCAN+rVV10 was typically 35 to 45% narrower than by G₀W₀ in our tests."], "values": {"electron_mass_mₑ": 10, "electron_masses_by_direction_mₑ": {"along a": 3.7, "along b": "over 50", "normal to the ab plane": "over 50"}, "electron_density_of_states_mass_mₑ": 8.1, "effective_density_of_conduction_states_at_300_K_per_cm3": 5.8e+20, "conduction_bottom_at": "zone-boundary point k = (0.5, 0, −0.5)", "distance_to_the_next_conduction_band_eV": 1.35, "hole_mass_mₑ": 6.0, "hole_masses_by_direction_mₑ": {"at 3° from a": 2.9, "at 2° from b": 6.8, "normal to the ab plane": "over 50"}, "hole_density_of_states_mass_mₑ": 6.1, "effective_density_of_valence_states_at_300_K_per_cm3": 3.8e+20, "valence_top_at": "zone-boundary point k = (0.5, 0, 0)", "distance_to_the_next_valence_band_eV": 0.07}, "structure": {"cell": {"a": 5.416, "b": 9.976, "c": 10.288, "alpha": 97.84, "beta": 100.97, "gamma": 89.32}, "sites": [["C", "1a", 0, 0, 0], ["C", "1a", -0.0058, 0.2642, 0.7664], ["C", "1a", 0.0046, 0.0361, 0.1502], ["C", "1a", 0.0135, 0.5194, 0.1194], ["C", "1a", 0.066, 0.1534, 0.8315], ["C", "1a", 0.0838, 0.6793, 0.973], ["C", "1a", 0.1318, 0.219, 0.3443], ["C", "1a", 0.1497, 0.5625, 0.0304], ["C", "1a", 0.1338, 0.9291, 0.4997], ["C", "1a", 0.174, 0.1522, 0.222], ["C", "1a", 0.18, 0.6777, 0.511], ["C", "1a", 0.2902, 0.3235, 0.4152], ["C", "1a", 0.3053, 0.8076, 0.4936], ["C", "1a", 0.3778, 0.1942, 0.1724], ["C", "1a", 0.4061, 0.7908, 0.3643], ["C", "1a", 0.4944, 0.364, 0.3648], ["C", "1a", 0.5364, 0.2989, 0.2429], ["C", "1a", 0.529, 0.8508, 0.7251], ["C", "1a", 0.6554, 0.2926, 0.8882], ["C", "1a", 0.745, 0.7123, 0.0945], ["C", "1a", 0.7859, 0.3348, 0.797], ["C", "1a", 0.8061, 0.8831, 0.9441], ["C", "1a", 0.81, 0.5946, 0.1507], ["C", "1a", 0.8803, 0.7554, 0.0051], ["C", "1a", 0.9293, 0.1185, 0.9247], ["H", "1a", -0.016, 0.9166, 0.4111], ["H", "1a", 0.0608, 0.9455, 0.1971], ["H", "1a", 0.0287, 0.6492, 0.4253], ["H", "1a", 0.0669, 0.4283, 0.1638], ["H", "1a", 0.0469, 0.9394, 0.5875], ["H", "1a", 0.0958, 0.2972, 0.6951], ["H", "1a", 0.1019, 0.6879, 0.6017], ["H", "1a", 0.1837, 0.9641, 0.9816], ["H", "1a", 0.1915, 0.7109, 0.9032], ["H", "1a", 0.2259, 0.0931, 0.8118], ["H", "1a", 0.2512, 0.3751, 0.5089], ["H", "1a", 0.2395, 0.0215, 0.4993], ["H", "1a", 0.3103, 0.5057, 0.0061], ["H", "1a", 0.2539, 0.7609, 0.2794], ["H", "1a", 0.3171, 0.597, 0.5153], ["H", "1a", 0.4184, 0.1462, 0.0779], ["H", "1a", 0.492, 0.8854, 0.351], ["H", "1a", 0.4916, 0.347, 0.9116], ["H", "1a", 0.548, 0.7122, 0.3666], ["H", "1a", 0.6187, 0.4453, 0.4204], ["H", "1a", 0.5851, 0.7703, 0.1189], ["H", "1a", 0.626, 0.9167, 0.969], ["H", "1a", 0.6945, 0.3277, 0.2016], ["H", "1a", 0.6996, 0.5616, 0.2183], ["H", "1a", 0.8127, 0.0574, 0.1654], ["H", "1a", 0.9136, 0.843, 0.7535], ["H", "1a", 0.9717, 0.1891, 0.3836], ["O", "1a", 0.3366, 0.8619, 0.7723], ["O", "1a", 0.516, 0.5124, 0.7643], ["O", "1a", 0.5382, 0.8329, 0.5949], ["O", "1a", 0.8311, 0.4942, 0.6609], ["N", "1a", 0.7054, 0.4558, 0.7364], ["N", "1a", 0.7254, 0.1864, 0.9504], ["N", "1a", 0.7645, 0.8599, 0.7995]], "relaxed_in": "r²SCAN+rVV10", "starting_structure": "a measured one from the Crystallography Open Database"}, "ground_state": {"method": "r²SCAN+rVV10", "program": "dft", "energy_above_hull_meV_per_atom": 216, "magnetic_order": "none"}, "notes_on_the_results": {"notes": ["Electrons, whose edge lies at the zone-boundary point k = (0.5, 0, −0.5): 3.66 mₑ along a, 54 along b and 1100 normal to the ab plane, with a harmonic mean of 10.2. Their density-of-states mass, with all bands and valleys, is 8.10 mₑ. At the edge's own wavevector, the next band lies 1.57 eV higher. Among the states within 0.1 eV of the edge, that vertical distance falls to about 1.35 eV.", "The valence band comes within 0.02 eV of its top at the zone-boundary point k = (0.5, 0, −0.5) too.", "Holes, whose edge lies at the zone-boundary point k = (0.5, 0, 0): 2.87 mₑ at 3° from a, 6.82 at 2° from b and 220 normal to the ab plane, with a harmonic mean of 6.00. Their band comes within 0.02 eV of that edge at the zone-boundary point k = (0.5, 0, −0.5), where the gap counts as direct. Their density-of-states mass, with all bands and valleys, is 6.09 mₑ. At the edge's own wavevector, the next band lies 0.19 eV lower. Among the states within 0.1 eV of the edge, that vertical distance falls to about 0.07 eV."], "on_the_method": {"known_error": "We have no test on crystals of molecules or on bands as narrow as its electrons' and holes', whose masses depend strongly on the functional, and whose real carriers often hop as small polarons."}}, "run_times": {"this_property": ["r²SCAN+rVV10 single point with band energies, 5 runs (59 atoms, 20 k-points): from 14 s (bands at 1 k-point) to 4.5 min (bands at 320 k-points) on 16 vCPUs (Intel Xeon), summing to 8.6 min.", "BoltzTraP2, band interpolation and Boltzmann transport (59 atoms, 5 bands, 242 irreducible k-points): 3 s on 4 vCPUs (Intel Xeon).", "Together these used 2.3 vCPU-hours."]}}